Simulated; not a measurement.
{"formula": "K2NpSnO6", "space_group": "Fm-3m", "property": "altermagnetism and spin splitting", "method": {"name": "r²SCAN+U (U = 1 eV on Np)", "program": "dft", "known_error": "Its classing of a given order agreed with a second analysis for all 137 antiferromagnets in our tests, so it is as sure as the calculated order and structure."}, "notes": ["The values leave out spin–orbit coupling.", "The remaining notes are on the crystal's structure and ground state.", "The moments on neptunium are the spins alone, without the orbital moment, which opposes the spin and is usually as large or larger. The real moments on neptunium, and their order, may be quite different, or they may vanish.", "With spin–orbit coupling a gap in r²SCAN+U is usually too narrow, so it needn't be nearer the real one than the gap without.", "r²SCAN+U can choose the wrong magnetic order, or give one to a crystal that really has none."], "structure": {"cell": {"a": 8.266}, "sites": [["K", "8c", 0.25, 0.25, 0.25], ["Np", "4a", 0, 0, 0], ["Sn", "4b", 0.5, 0.5, 0.5], ["O", "24e", 0.2497, 0, 0]], "relaxed_in": "r²SCAN+U (U = 1 eV on Np)", "starting_structure": "a calculated one from the Alexandria database"}, "values": {"is_altermagnet": false, "largest_spin_moment_within_a_sphere_μB": 1.03}, "ground_state": {"method": "r²SCAN+U", "program": "dft", "energy_above_hull_meV_per_atom": 20, "magnetic_order": "antiferromagnetic"}, "notes_on_the_results": {"notes": ["In the calculated order, spins are opposed in 2/3 of the Np–Np pairs at 5.84 Å and in none at 8.27 Å. The real crystal's pattern can be another.", "It isn't an altermagnet, since a translation takes one spin's atoms to the other's, which makes the two spins' bands the same at every k-point. None of the orders that were searched is one."]}}